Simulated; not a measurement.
{"formula": "WS2", "space_group": "P6_3/mmc", "property": "point defect", "of": {"defect": "Y on W's site"}, "method": {"name": "HSE06 supercell at one k-point, with the atoms relaxed from where r²SCAN+rVV10 left them after a search in PBEsol, and corrected for its size, with r²SCAN+rVV10's changes of energy in a larger supercell of 114 atoms", "program": "VASP 6.6.1, with our DFT code for the band gap and the permittivities, and pydefect 0.10.1 for the correction", "known_error": "This sort of defect wasn't checked systematically, but donors' levels deeper than 0.1 eV were 0.3 eV from measured ones on average, and anion vacancies' 0.5 eV; those tests had no larger supercell and no relaxation in the hybrid. This method failed a later check on impurities of many sorts, though it would have passed without the cases in Ge. It missed 11 of 52 measured levels, and we allowed at most a fifth. With each missed one put at a band edge, it was off by 17% of the gap on average, and a guess of mid-gap by 24%. That leaves out 54 more, which it hadn't settled or hadn't been run for. Of the 33 in hosts other than Ge it missed 2, and was off by 9%, against that guess's 24%."}, "notes": ["Charges from +1 to −1 were calculated, in a supercell of 54 atoms whose images lie 9.5 Å apart. There, at one mean-value k-point, away from Γ, VASP relaxed 13 defect structures with PBEsol, and then, with r²SCAN+rVV10, the best at each charge that the defect held. A relaxation stops, often at its first step in the second functional, once it is predicted to gain under 4 meV more in the first or 8 meV in the second, and that gain is counted. One that runs out of steps may have up to 50 meV left. The size correction (after Kumagai and Oba) uses a static permittivity of 5.4 to 13.3 by axis.", "No charge more negative than −1 was calculated, though it may reach one, so a level may be missing. This Y has three valence electrons fewer than the W that it replaces, so the defect could take electrons as far as a charge of −3, and may well have further acceptor levels. Only the nearest neighbours are listed, so longer bonds may be left out.", "A shallow level's depth isn't the hybrid's own, since the model takes its mass and permittivity from the study in r²SCAN.", "The remaining notes are on the crystal's structure and ground state.", "The gap in r²SCAN+rVV10 is typically 20 to 30% too narrow, by our tests."], "caution": "Some of these results are doubtful; see the notes after them.", "values": {"host_band_gap_eV": 1.59, "stable_charges": [0, -1], "further_charges_may_be_stable": true, "transition_levels": [{"charges": "0/-1", "above_valence_band_eV": 0.09, "below_conduction_band_eV": 1.5, "kind": "shallow acceptor"}]}, "structure": {"cell": {"a": 3.17, "c": 12.492}, "sites": [["W", "2c", "1/3", "2/3", 0.25], ["S", "4f", "1/3", "2/3", 0.6249]], "relaxed_in": "r²SCAN+rVV10", "starting_structure": "a measured one from the Crystallography Open Database"}, "ground_state": {"method": "r²SCAN+rVV10", "program": "our DFT code", "energy_above_hull_meV_per_atom": 0, "magnetic_order": "none"}, "notes_on_the_results": {"notes": ["VASP then relaxed the perfect cell and three of the defect's structures in HSE06, on the same lattice but without dispersion forces. The perfect cell's atoms moved by up to 0.02 Å, which gained 0.13 eV, and the defect's structures were given the same moves beforehand. The valence-band top is the perfect cell's highest level, moved by r²SCAN's step from its k-point to the true top. The gap of 1.59 eV is HSE06's by our DFT code on r²SCAN's structure, plus the 0.01 eV by which relaxing widened it at the cell's k-point. These values leave out spin–orbit coupling, which narrows the ground state's gap by 0.05 eV.", "With r²SCAN+rVV10, VASP also relaxed the states that are stable or nearly so in a larger supercell, of 114 atoms whose images lie 13.8 Å apart, and corrected them likewise. That changed their energies by −0.35 eV at 0 and −0.44 eV at −1. HSE06 wasn't run in that cell, and its energies at those charges are given the same changes.", "As the Fermi level rises through the gap, the defect's charge goes from 0 to −1. (0/−1) is shallow: no deeper state of its hole was found, and a hydrogen-like model with a calculated band mass of 0.67 free-electron masses binds it by roughly 0.094 eV. No positive state was found to be stable in the gap.", "Counting from the valence-band top, the study from r²SCAN+rVV10's energies, in HSE06's gap of 1.58 eV on r²SCAN's structure, has (0/−1) at 0.13 eV.", "At a charge of −1, it has 6 S at 2.57 Å, where W had 6 S at 2.40 Å.", "In HSE06 some of the charge is in a band at a charge of +1, so that state is left out.", "The defect's own relaxation in HSE06 gained 0.01 eV at 0 and 0.00 eV at −1.", "In r²SCAN another spin lay about as low at a charge of 0 and −1. The hybrid wasn't run with that spin, so such a charge may be more stable than it seems here.", "The functionals r²SCAN+rVV10 and HSE06 agree that this defect can turn negative (an acceptor level), and that it is stable at a charge of 0 and −1. A level counts here however deep it is, and needn't dope the crystal. Further charges may be stable in each. The one level that can be compared is (0/−1): r²SCAN+rVV10 and HSE06 put it 8% and 6% of the way up their gaps, and differ by 2% of the gap. In HSE06 it is taken as shallow, with a hydrogen-like model's depth. These results aren't independent: the hybrid starts from r²SCAN+rVV10's structures and spins and tries no other charge, and r²SCAN+rVV10 takes HSE06's band edges. The defect wasn't calculated in DD-RSH-CAM.", "Across a series of dopants on W's site in this crystal, r²SCAN+rVV10, HSE06 and DD-RSH-CAM agree on the trend of the levels that all three give as values. Among 7 dopants, 22 pairs of those levels have the same charges and lie at least 5% of the gap apart in some functional, and all three put 22 of these pairs in the same order. That leaves out any level that one of them doesn't settle, on which they may agree less. On whether a dopant can turn positive, negative, both or neither anywhere in the gap, they agree for 7 of the 7 whose stable charges all three give."]}, "run_times": {"this_property": ["Our DFT code, r²SCAN single point, 2 runs (6 atoms): 5 s (98 k-points) and 5 s (432 k-points) on 4 vCPUs (AMD EPYC).", "Our DFT code, r²SCAN single point with band energies, 4 runs (6 atoms): from 4 s (98 k-points, bands at 7 k-points) to 5 s (98 k-points, bands at 21 k-points) on 4 vCPUs (AMD EPYC), summing to 18 s.", "Our DFT code, HSE06 single point with band energies (6 atoms, 243 k-points, bands at 4 k-points): 33 s on 16 vCPUs (AMD EPYC).", "Our DFT code, r²SCAN DFPT Γ-point phonons, permittivity and Born charges with their ground state (6 atoms, 243 k-points, further k-points of its own for the field's response): 18 s on 16 vCPUs (AMD EPYC).", "pydefect, finite-size charge corrections, 17 runs: 3 to 4 s each on 4 vCPUs (AMD EPYC), summing to 60 s.", "Its runs, timed or not, include those on the perfect crystal, and the semilocal search for the defect's structures."]}}